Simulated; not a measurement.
{"formula": "BaYCuSe3", "space_group": "Cmcm", "property": "relaxed structure and formation energy", "method": {"name": "r²SCAN+rVV10", "program": "dft", "known_error": "On compounds with a large volume per atom in our tests, it missed measured formation enthalpies by 0.06 eV per atom and volumes by 1.7% on average. Its competing phases and elements may have used any of our builds. Put on one zero, their energies agreed within 0.13 meV per atom in nine of ten, but about one magnetic run in fifty ended in another state."}, "notes": ["A learned potential took the relaxation's first steps, and DFT finished it. No distortion of lower symmetry was looked for, except any that an order of spins or orbitals brings, so the crystal may be unstable against one.", "The hull is built from a list of measured and predicted phases of these elements, in the same method. Most of those were relaxed by a learned potential and then loosely by DFT, which in a few left the potential's cell as it was.", "In our tests the cohesive energies of 22 transition metals missed by 0.4 eV per atom on average, and a compound carries its elements' errors in proportion.", "A label such as Se1 counts that element's sites, in the structure's order.", "The formation energy is relative to bcc Ba, hcp Y (ferromagnetic in r²SCAN+rVV10, unlike the real metal; the moments lower that metal by about 40 meV per Y atom), fcc Cu and trigonal Se.", "r²SCAN+rVV10 puts Cu's and Ag's filled d levels too high, so such a compound's gap is typically 0.6 to 1.1 eV too narrow, and can close."], "structure": {"cell": {"a": 4.148, "b": 13.908, "c": 10.591}, "sites": [["Ba", "4c", 0, 0.2538, 0.25], ["Y", "4a", 0, 0, 0], ["Cu", "4c", 0, 0.533, 0.25], ["Se", "4c", 0, 0.9321, 0.25], ["Se", "8f", 0, 0.3648, 0.5616]], "relaxed_in": "r²SCAN+rVV10", "before_relaxation": {"source": "a calculated one from the Materials Project", "space_group": "Cmcm", "cell": {"a": 4.192, "b": 14.145, "c": 10.701}, "sites": [["Ba", "4c", 0, 0.2525, 0.25], ["Y", "4a", 0, 0, 0], ["Cu", "4c", 0, 0.533, 0.25], ["Se", "4c", 0, 0.9314, 0.25], ["Se", "8f", 0, 0.366, 0.5605]]}}, "values": {"formation_energy_eV_per_atom": -1.858, "energy_above_hull_meV_per_atom": 0, "cohesive_energy_eV_per_atom": 4.99, "band_gap_eV": 1.19, "gap_is_direct": false, "least_direct_gap_eV": 1.44, "density_g_per_cm3": 5.73, "volume_Å3_per_atom": 25.46, "magnetic_order": "none", "dimensions_of_bonding": 3, "is_polar": false, "nearest_neighbours_Å": {"Cu–Se": 2.45, "Y–Se": 2.81, "Ba–Se": 3.23}, "neighbours": {"Ba": "8 Se (2 at 3.23, 4 at 3.32 and 2 at 3.64 Å)", "Y": "6 Se (2 at 2.81 and 4 at 2.87 Å) [YSe₆ octahedron]", "Cu": "4 Se (2 at 2.45 and 2 at 2.50 Å) [CuSe₄ tetrahedron]", "Se1": "2 Cu at 2.50 Å (112° apart), 2 Y at 2.81 Å and 2 Ba at 3.23 Å", "Se2": "1 Cu at 2.45 Å, 2 Y at 2.87 Å and 3 Ba (2 at 3.32 and 1 at 3.64 Å)"}, "shortest_distances_of_other_pairs_Å": {"Y–Cu": 3.39, "Ba–Cu": 3.71}, "lowest_mixture_of_other_formulas": [{"formula": "BaY2Se4", "space_group": "Pnma", "share_of_atoms": 0.583, "formation_energy_eV_per_atom": -2.323, "structure_is_from": "the Materials Project"}, {"formula": "BaCu2Se2", "space_group": "Pnma", "share_of_atoms": 0.417, "formation_energy_eV_per_atom": -1.062, "structure_is_from": "the Materials Project"}], "energy_above_that_mixture_meV_per_atom": -60}, "notes_on_the_results": {"notes": ["Through its 8 Se, Ba shares faces with 2 Ba, edges with 4 Ba, 6 Y and 3 Cu, and corners with 4 Y and 4 Cu. Through its 6 Se, Y shares edges with 6 Ba, 2 Y and 4 Cu, and corners with 4 Ba and 2 Y (Y–Se–Y 141°). Through its 4 Se, Cu shares edges with 3 Ba and 4 Y, and corners with 4 Ba and 2 Cu (Cu–Se–Cu 112°).", "No other structure of this formula was found to lie lower.", "The relaxed crystal is itself among the listed phases, one from the Materials Project, and the Materials Project or the COD lists a sample in its space group.", "No moments survive from a start with parallel spins.", "The band gap is indirect, from Γ to the zone-boundary point k = (0, 1, 0). The least direct gap lies at the zone-boundary point k = (0, 1, 0). Here k is in the reciprocal axes of the conventional cell."]}, "run_times": {"relaxation_and_ground_state": ["r²SCAN+rVV10 single point, 2 runs (12 atoms): 21 s (144 k-points) and 23 s (48 k-points, spin-polarised) on 4 vCPUs.", "r²SCAN+rVV10 relaxation (12 atoms, 48 k-points, 5 steps): 10 s on 16 vCPUs (AMD EPYC).", "r²SCAN+rVV10 single point with band energies (12 atoms, 48 k-points, bands at 52 k-points): 9 s on 16 vCPUs (AMD EPYC).", "r²SCAN+rVV10 single point with band energies (12 atoms, 48 k-points, bands at 8 k-points): 12 s on 4 vCPUs (AMD EPYC).", "Together these used 8.8 vCPU-minutes."]}}